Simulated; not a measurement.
{"formula": "Mg2CoSn2", "space_group": "P2_1/m", "property": "altermagnetism and spin splitting", "method": {"name": "r²SCAN", "program": "dft", "known_error": "Its classing of a given order agreed with a second analysis for all 137 antiferromagnets in our tests, so it is as sure as the calculated order and structure."}, "notes": ["These values belong to the calculated collinear order, which may well not be the real one, and another order would have others.", "In the calculated order, spins are opposed in half of the Co–Co pairs at 2.95 Å and in all at 4.24 Å. The real crystal's pattern can be another.", "The values leave out spin–orbit coupling.", "The remaining notes are on the crystal's structure and ground state.", "r²SCAN puts the magnetic metals Cr, Fe and Co too low in energy beside many of their compounds, so one that has been made can seem unstable, most of all where that element is among its competing phases. r²SCAN puts grey tin, the reference for Sn, about 0.1 eV per atom too far below white tin, the metal (against the real difference in Mehl et al., arXiv:2010.07168). So a metal's formation energy can be about 0.1 eV too high for each Sn atom, as our fit to measured intermetallics also finds, with a wide scatter. That changes its energy above the hull only where elemental Sn is a competing phase."], "caution": "The crystal's structure or ground state is in some doubt; see the notes after the results.", "structure": {"cell": {"a": 5.935, "b": 4.239, "c": 8.404, "beta": 95.86}, "sites": [["Mg", "2e", 0.1417, 0.25, 0.1275], ["Mg", "2e", 0.2511, 0.25, 0.6401], ["Co", "2e", 0.4775, 0.25, 0.3775], ["Sn", "2e", 0.6334, 0.25, 0.1049], ["Sn", "2e", 0.7576, 0.25, 0.6248]], "relaxed_in": "r²SCAN", "starting_structure": "a guess, made by putting other elements into a known structure and scaling its cell"}, "values": {"is_altermagnet": false, "largest_spin_moment_within_a_sphere_μB": 0.39}, "ground_state": {"method": "r²SCAN", "program": "dft", "energy_above_hull_meV_per_atom": 110, "magnetic_order": "antiferromagnetic"}, "notes_on_the_results": {"notes": ["It isn't an altermagnet, since a translation takes one spin's atoms to the other's, which makes the two spins' bands the same at every k-point. None of the orders that were searched is one.", "The remaining notes are on the crystal's structure and ground state.", "The crystal's relaxation began in space group C2/m with 10 atoms in the primitive cell, and didn't keep that symmetry.", "DFT often gives a metal weak moments that the real one lacks, so this one's may not be real.", "Against the structure on which the magnetic orders were first compared, the lowest one's relaxation strains the crystal by up to 27.2% and shifts atoms by up to 0.81 Å."]}}